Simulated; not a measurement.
{"formula": "Sc2GeTe", "space_group": "P6_3/mmc", "property": "optical response and colour of a metal", "method": {"name": "r²SCAN", "program": "dft", "known_error": "In our tests on 21 metals, its reflectance near 633 nm missed the measured one by 4 percentage points in the median, but by 19 to 28 in copper, TiN and AuAl₂, and in an earlier test by 38 in VN."}, "notes": ["The spectrum is that of independent particles, without local fields or spin–orbit coupling. The free electrons' damping isn't calculated, but taken as 0.1 eV. The transitions between bands are smeared by 0.1 eV, and their lifetimes, which would smooth peaks and dips, are left out.", "A reflectance is a flat surface's at normal incidence, and the colour is that of its mirror reflection in daylight. They and ε are means over polarisations. The film is free-standing and has that mean ε, and the sunlight is AM1.5G. The sphere is far smaller than the wavelength, and a value for a range is a mean over photon energy. The dip is the lowest clear local minimum from 390 to 750 nm, and its place is only rough.", "The lowest plasmon is taken as the first energy at which ε₁ rises through zero with an ε₂ under 2, or under 5 if that zero is sharp. The strongest peak of energy loss can lie far higher. Over 8 eV ε₁ often grazes zero, so the plasmon can be many eV wide, and another zero could have counted. Its energy hasn't been tested against measurement."], "caution": "The crystal's structure or ground state is in some doubt; see the notes after the results.", "values": {"unscreened_plasma_energy_of_free_electrons_eV": 2.08, "least_unscreened_plasma_energy_over_polarisations_eV": 1.78, "polarisation_of_plasmon_and_onset": "across c", "lowest_plasmon_eV": 16.33, "interband_onset_eV": null, "reflectance_percent": {"450 nm": 41, "550 nm": 38, "633 nm": 43, "650 nm": 43}, "permittivity_at_633_nm": {"ε1": 5.3, "ε2": 15}, "dip_in_reflectance": {"wavelength_nm": 530, "reflectance_percent": 37}, "interband_ε2": {"0.5 eV": 4.4, "0.75 eV": 8.5, "1 eV": 16, "1.25 eV": 15, "1.5 eV": 17, "2 eV": 15, "3 eV": 12, "5 eV": 8.8}, "colour_CIELAB": {"L*": 69, "a*": 5, "b*": -2, "C*": 5}, "sunlight_absorbed_by_an_opaque_piece_percent": 57, "daylight_through_a_10_nm_film_percent": 37, "width_of_hyperbolic_range_eV": 0.0, "absorption_of_a_small_sphere_in_water_um2_per_um3": {"400 to 700 nm": 13, "700 to 1350 nm": 5.0}, "mean_interband_ε2_from_800_to_2500_nm": 13}, "structure": {"cell": {"a": 4.018, "c": 13.396}, "sites": [["Sc", "4f", "1/3", "2/3", 0.6078], ["Ge", "2a", 0, 0, 0], ["Te", "2c", "1/3", "2/3", 0.25]], "relaxed_in": "r²SCAN", "starting_structure": "a guess, made by putting other elements into another crystal's structure, and relaxing or resizing it with learned potentials"}, "ground_state": {"method": "r²SCAN", "program": "dft", "energy_above_hull_meV_per_atom": 0, "magnetic_order": "none"}, "notes_on_the_results": {"notes": ["The free electrons' plasma energy is 2.08 eV (2.2 across c and 1.8 along c). The plasmon is given for light polarised across c, where the crystal conducts best. That polarisation's ε₁ first rises through zero at 0.46 eV, but with an ε₂ of 13 that is too damped to count as a plasmon. The lowest zero that is sharp, or has little loss, is the plasmon at 16.33 eV.", "Up to 8 eV, the mean ε₂ of the transitions between bands has local peaks of 18 at 1.6 eV and 13 at 2.8 eV. For light polarised across c, the ε₂ of the transitions between bands is already over 1 at 0.3 eV, the lowest energy that is looked at, so no onset is given. A clear window, in which it stays under 1 just above the plasmon, is looked for only where the plasmon lies under 5 eV.", "At 633 nm, by axis, ε is 6.0 + 9.9i across c and 3.9 + 26i along c. Depending on the polarisation, it reflects 36% across c and 56% along c, a contrast of 20 points.", "The absorption of a small sphere of it in water has no strong, clear peak between 0.5 and 5 eV, but rises to 54 μm² per μm³ by 5 eV. The sphere's plasmon needs ε₁ near −3.5 and a small ε₂.", "From 4.81 eV to 5.83 eV, ε₁ is negative for one polarisation and positive for another, and that is the widest of several such stretches. But to count as hyperbolic it has to be larger in size than ε₂ in both, and no such range is 0.05 eV wide. Within that stretch it comes nearest at 5.72 eV, where ε is −2.1 + 7.1i across c and 2.1 + 9.1i along c.", "The remaining notes are on the crystal's structure and ground state.", "Learned potentials relaxed some other structures of this formula and put them higher, and DFT didn't calculate them, so one may still be lower."]}, "run_times": {"this_property": ["r²SCAN single point with independent-particle optics (8 atoms, 484 k-points, 73 empty bands): 20 min on 4 vCPUs (AMD EPYC)."]}}